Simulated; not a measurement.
{"material": "LaPd₅ on ZnO(10-10)", "family": "contacts to zinc oxide and gallium oxide", "design": {"semiconductor": "ZnO", "face": "(10-10)", "contact": "LaPd5"}, "name": "LaPd₅ on ZnO(10-10)", "semiconductor": "ZnO", "semiconductor_face": "(10-10)", "contact": "LaPd5", "contact_structure": "relaxed from COD 1522597", "contact_space_group": "P6/mmm", "spin": "none, so any magnetic order is left out", "terminating_element": null, "segregated_element": null, "method": "Periodic cells of alternating semiconductor and contact, each with two interfaces and its own orientation of the contact, which takes the strain. The learned potential PET-MAD chose each cell's endings and arrangement. Our DFT code then relaxed all but the semiconductor's middle in r²SCAN (PAW, 480 eV). A barrier joins r²SCAN's Fermi level to the bulk's HSE06 band edges through the electrostatic potential in that middle, with spin–orbit coupling in the valence edge. It and the interface energy are means of the cell's two interfaces. The interface energy is against the bulk semiconductor and the strained contact, whose strain energy is the learned potential's, at the chemical potentials given, which are in the middle of any range that is left free, and against the pure element for any added atoms. That with no reservoir has each cell at the potentials that favour it least, of those that the two crystals allow. A relaxation has settled once its forces are under 0.12 eV/Å and the next step promises under 0.03 eV, or once they are under 0.35 eV/Å and two steps have gained under 0.03 eV.", "check_against_measurements": {"summary": "This method failed its comparison with measurements on such contacts. Against published electron barriers of 28 contacts on ZnO and β-Ga₂O₃, it was 0.57 eV off (root mean square), and 0.28 eV too low on average. The difference between two contacts was 0.75 eV off, which is worse than the 0.25 eV of predicting none, as it makes barriers vary with the metal far more than measured ones do. Compounds and interface energies are unchecked. That comparison came before the search was made to favour stoichiometric faces, and a rerun of most of its cases was still worse than predicting none. The calculated gaps of ZnO and β-Ga₂O₃ are only 2.50 and 4.19 eV, against a measured 3.35 (as quoted in Allen's thesis, University of Canterbury, 2008) and 4.88 (as quoted by Mock et al., Physical Review B 96, 245205, 2017), so hole barriers are probably too low. So these values are this method's, and aren't known to be a real contact's.", "properties": {}}, "notes": ["every interface is clean and at 0 K; the search lets the outer 3 to 4 Å of each crystal mix, which for a reactive metal can take up most or all of the contact, as that may be only 11 Å thick", "the search is short and can miss the lowest arrangement, and the barriers have no image lowering or band bending", "the k-mesh is shifted to leave out the zone's centre, so states at a band's very edge aren't sampled; a negative barrier means that the Fermi level lies in the band, and its size is rough", "VASP supplied the band edges' small steps from the k-mesh to the true extrema, and the spin–orbit shift", "in choosing the cells, any more or less O than a stoichiometric face has was priced at whichever end of the semiconductor's range of chemical potentials favours it least"], "caution": "Some of these results are doubtful; see the notes after them.", "electron_barrier_eV": -0.09, "hole_barrier_eV": 2.59, "hse06_band_gap_eV": 2.5, "interface_energy_J_per_m2": -0.37, "interface_energy_with_no_reservoir_J_per_m2": 0.69, "values_are": "means over the cells", "cells_without_a_result": 0, "barrier_standard_error_eV": 0.14, "barrier_standard_error_is": "from the 0.27 eV by which such a contact's cells usually scatter", "chemical_potentials_against_the_elements_eV": {"Zn": -1.64, "O": -1.64, "La": -1.82, "Pd": -0.36}, "cells": [{"contact_face": "(10-12)", "contact_strains_percent": [-2.2, -5.5], "area_angstrom2": 50.8, "formula": "La10O51Pd30Zn51", "electron_barrier_eV": -0.0, "hole_barrier_eV": 2.5, "interface_energy_J_per_m2": -0.63, "rough_electron_barriers_at_the_semiconductors_upper_and_lower_faces_from_the_field_in_its_middle_eV": [0.33, -0.34], "k_mesh": [6, 4, 1], "largest_force_eV_per_angstrom": 0.088, "relaxation_settled": true, "thickest_mixed_layer_angstrom": 3.5, "contact_atoms": 40, "contact_atoms_over_3.6_angstrom_from_the_semiconductors": 20, "structure_from_the_learned_potential": {"lattice_angstrom": [[0.0, 5.226, 0.0], [-9.716, 0.0, 0.0], [2.902, 2.245, 39.419]], "species": ["Pd", "Pd", "Pd", "La", "Pd", "Pd", "Zn", "Pd", "Pd", "Pd", "Pd", "Zn", "Zn", "La", "La", "O", "O", "O", "La", "O", "Zn", "O", "Zn", "Zn", "O", "O", "Zn", "O", "O", "Zn", "Zn", "O", "Zn", "Zn", "Zn", "O", "O", "O", "O", "O", "Zn", "Zn", "Zn", "Zn", "O", "Zn", "O", "Zn", "O", "Zn", "O", "Zn", "O", "Zn", "O", "Zn", "O", "Zn", "O", "Zn", "O", "Zn", "O", "Zn", "O", "Zn", "O", "Zn", "O", "Zn", "O", "Zn", "O", "Zn", "O", "Zn", "O", "Zn", "O", "Zn", "O", "Zn", "O", "Zn", "O", "Zn", "O", "Zn", "O", "Zn", "O", "Zn", "Zn", "Zn", "O", "O", "O", "O", "Zn", "O", "Zn", "O", "Zn", "Zn", "Zn", "O", "O", "Zn", "O", "O", "O", "O", "Zn", "Zn", "La", "Zn", "La", "Pd", "Pd", "Pd", "Pd", "Pd", "La", "Pd", "Pd", "Pd", "Pd", "La", "Pd", "Pd", "Pd", "Pd", "Pd", "La", "Pd", "Pd", "Pd", "Pd", "Pd", "La", "Pd", "Pd"], "cartesian_positions_angstrom": [[-1.54, 4.839, -18.263], [-0.704, 2.169, -17.543], [-5.443, 2.98, -17.407], [-3.923, 0.404, -16.994], [-8.991, 5.258, -16.608], [-1.628, 4.062, -15.785], [-6.891, 4.066, -15.601], [-6.743, 1.43, -15.491], [-9.063, 2.703, -15.168], [-2.014, 1.562, -15.098], [-4.529, 3.04, -14.718], [-5.228, 0.188, -13.963], [-2.86, 4.71, -13.835], [-9.513, 0.062, -13.641], [-6.768, 2.401, -12.259], [-1.796, 0.089, -12.197], [-7.958, 0.493, -12.079], [-4.978, 0.84, -12.082], [-2.994, 2.107, -12.061], [-4.86, 3.12, -10.421], [-4.91, 5.096, -10.343], [-8.001, 3.108, -10.304], [-8.087, 5.096, -10.23], [-1.609, 4.966, -10.242], [-1.72, 3.001, -10.237], [-3.265, 0.555, -9.441], [-9.692, 2.481, -9.424], [-0.022, 0.492, -9.386], [-6.459, 0.563, -9.332], [-6.424, 2.536, -9.208], [-3.334, 2.53, -9.149], [-9.71, 3.174, -7.562], [-3.242, 5.218, -7.477], [-0.002, 5.158, -7.468], [-6.48, 5.199, -7.427], [-6.466, 3.22, -7.427], [-3.255, 3.24, -7.402], [-1.619, 0.606, -6.572], [-4.85, 0.618, -6.55], [-8.114, 0.599, -6.554], [-8.128, 2.58, -6.532], [-1.58, 2.587, -6.532], [-4.868, 2.588, -6.457], [-4.856, 0.011, -4.645], [-4.859, 3.262, -4.65], [-1.62, 0.004, -4.661], [-1.616, 3.246, -4.696], [-8.099, -0.002, -4.65], [-8.099, 3.242, -4.695], [-6.478, 2.62, -3.74], [-6.478, 0.64, -3.74], [-3.239, 2.62, -3.74], [-3.239, 0.64, -3.74], [0.0, 2.62, -3.74], [0.0, 0.64, -3.74], [-3.239, 0.008, -1.87], [-3.239, 3.253, -1.87], [0.0, 0.008, -1.87], [0.0, 3.253, -1.87], [-6.478, 0.008, -1.87], [-6.478, 3.253, -1.87], [-4.858, 2.62, -0.935], [-4.858, 0.64, -0.935], [-1.619, 2.62, -0.935], [-1.619, 0.64, -0.935], [-8.097, 2.62, -0.935], [-8.097, 0.64, -0.935], [-1.619, 0.008, 0.935], [-1.619, 3.253, 0.935], [-8.097, 0.008, 0.935], [-8.097, 3.253, 0.935], [-4.858, 0.008, 0.935], [-4.858, 3.253, 0.935], [-3.239, 2.62, 1.87], [-3.239, 0.64, 1.87], [0.0, 2.62, 1.87], [0.0, 0.64, 1.87], [-6.478, 2.62, 1.87], [-6.478, 0.64, 1.87], [0.0, 0.008, 3.74], [0.0, 3.253, 3.74], [-6.478, 0.008, 3.74], [-6.478, 3.253, 3.74], [-3.239, 0.008, 3.74], [-3.239, 3.253, 3.74], [-1.625, 2.62, 4.667], [-1.625, 0.637, 4.68], [-8.095, 2.62, 4.654], [-8.098, 0.642, 4.66], [-4.852, 2.622, 4.666], [-4.857, 0.64, 4.672], [-8.097, 5.219, 6.504], [-4.84, 5.22, 6.519], [-1.668, 5.225, 6.537], [-4.809, 3.242, 6.548], [-1.648, 3.243, 6.551], [-8.074, 3.239, 6.542], [-6.475, 0.631, 7.431], [-0.004, 2.606, 7.403], [-0.011, 0.627, 7.416], [-6.437, 2.611, 7.436], [-3.266, 0.622, 7.533], [-3.228, 2.611, 7.548], [-6.462, 5.226, 9.261], [-0.016, 5.22, 9.244], [-0.025, 3.222, 9.277], [-6.303, 3.23, 9.312], [-3.339, 5.209, 9.387], [-3.184, 3.223, 9.471], [-1.647, 0.616, 10.19], [-8.109, 0.403, 10.279], [-4.947, 0.618, 10.361], [-1.557, 2.605, 10.379], [-4.754, 2.616, 10.489], [-8.019, 2.717, 10.762], [-5.696, 0.276, 12.203], [-1.472, 5.33, 12.436], [-0.209, 2.725, 12.8], [-5.052, 3.127, 12.967], [-8.205, 5.139, 13.343], [-3.715, 0.756, 13.703], [-2.541, 3.139, 14.092], [-7.326, 2.49, 14.701], [-5.862, 5.041, 14.89], [-0.584, 1.239, 15.1], [-0.282, 3.865, 15.276], [-4.524, 2.548, 15.708], [-3.305, 5.187, 16.637], [-8.128, 5.32, 16.295], [-1.888, 2.618, 17.038], [-6.152, 1.322, 17.47], [-6.096, 3.939, 17.435], [-0.63, 5.27, 17.755], [-9.0, 2.677, 18.367], [-4.088, 2.475, 18.531], [-7.752, 5.239, 19.172], [-2.284, 4.045, 19.523], [-1.921, 1.438, 19.694], [-6.298, 2.813, 19.924], [-5.06, 5.331, 20.501], [-0.148, 4.918, 20.753], [-3.791, 2.606, 21.377]]}, "structure_relaxed_in_r2scan": {"lattice_angstrom": [[0.0, 5.226, 0.0], [-9.716, 0.0, 0.0], [2.885, 2.359, 39.457]], "species": ["Pd", "Pd", "Pd", "La", "Pd", "Pd", "Zn", "Pd", "Pd", "Pd", "Pd", "Zn", "Zn", "La", "La", "O", "O", "O", "La", "O", "Zn", "O", "Zn", "Zn", "O", "O", "Zn", "O", "O", "Zn", "Zn", "O", "Zn", "Zn", "Zn", "O", "O", "O", "O", "O", "Zn", "Zn", "Zn", "Zn", "O", "Zn", "O", "Zn", "O", "Zn", "O", "Zn", "O", "Zn", "O", "Zn", "O", "Zn", "O", "Zn", "O", "Zn", "O", "Zn", "O", "Zn", "O", "Zn", "O", "Zn", "O", "Zn", "O", "Zn", "O", "Zn", "O", "Zn", "O", "Zn", "O", "Zn", "O", "Zn", "O", "Zn", "O", "Zn", "O", "Zn", "O", "Zn", "Zn", "Zn", "O", "O", "O", "O", "Zn", "O", "Zn", "O", "Zn", "Zn", "Zn", "O", "O", "Zn", "O", "O", "O", "O", "Zn", "Zn", "La", "Zn", "La", "Pd", "Pd", "Pd", "Pd", "Pd", "La", "Pd", "Pd", "Pd", "Pd", "La", "Pd", "Pd", "Pd", "Pd", "Pd", "La", "Pd", "Pd", "Pd", "Pd", "Pd", "La", "Pd", "Pd"], "cartesian_positions_angstrom": [[-1.591, 4.713, -18.372], [-0.762, 2.07, -17.484], [-5.388, 2.938, -17.442], [-3.917, 0.345, -16.962], [-8.906, 5.222, -16.696], [-1.494, 4.188, -15.829], [-6.849, 4.063, -15.641], [-6.742, 1.422, -15.544], [-9.042, 2.705, -15.171], [-2.086, 1.753, -15.0], [-4.622, 3.064, -14.676], [-5.251, 0.225, -13.959], [-2.888, 4.749, -13.953], [-9.512, 0.121, -13.684], [-6.759, 2.442, -12.27], [-1.806, 0.079, -12.231], [-7.948, 0.496, -12.102], [-4.98, 0.896, -12.061], [-2.978, 2.136, -12.098], [-4.86, 3.175, -10.375], [-4.906, 5.142, -10.349], [-8.002, 3.13, -10.3], [-8.084, 5.116, -10.261], [-1.614, 4.984, -10.286], [-1.711, 3.022, -10.244], [-3.254, 0.57, -9.424], [-9.692, 2.491, -9.442], [-0.026, 0.502, -9.402], [-6.468, 0.584, -9.324], [-6.42, 2.561, -9.212], [-3.325, 2.553, -9.167], [-9.712, 3.179, -7.558], [-3.241, 5.224, -7.492], [-0.004, 5.164, -7.499], [-6.48, 5.208, -7.44], [-6.468, 3.229, -7.414], [-3.253, 3.245, -7.398], [-1.616, 0.607, -6.571], [-4.848, 0.623, -6.544], [-8.119, 0.603, -6.554], [-8.131, 2.584, -6.537], [-1.579, 2.589, -6.54], [-4.866, 2.594, -6.461], [-4.856, 0.01, -4.654], [-4.859, 3.263, -4.641], [-1.619, 0.004, -4.673], [-1.615, 3.245, -4.69], [-8.1, -0.001, -4.662], [-8.1, 3.243, -4.687], [-6.478, 2.62, -3.74], [-6.478, 0.64, -3.74], [-3.239, 2.62, -3.74], [-3.239, 0.64, -3.74], [0.0, 2.62, -3.74], [0.0, 0.64, -3.74], [-3.239, 0.008, -1.87], [-3.239, 3.253, -1.87], [0.0, 0.008, -1.87], [0.0, 3.253, -1.87], [-6.478, 0.008, -1.87], [-6.478, 3.253, -1.87], [-4.858, 2.62, -0.935], [-4.858, 0.64, -0.935], [-1.619, 2.62, -0.935], [-1.619, 0.64, -0.935], [-8.097, 2.62, -0.935], [-8.097, 0.64, -0.935], [-1.619, 0.008, 0.935], [-1.619, 3.253, 0.935], [-8.097, 0.008, 0.935], [-8.097, 3.253, 0.935], [-4.858, 0.008, 0.935], [-4.858, 3.253, 0.935], [-3.239, 2.62, 1.87], [-3.239, 0.64, 1.87], [0.0, 2.62, 1.87], [0.0, 0.64, 1.87], [-6.478, 2.62, 1.87], [-6.478, 0.64, 1.87], [0.0, 0.008, 3.74], [0.0, 3.253, 3.74], [-6.478, 0.008, 3.74], [-6.478, 3.253, 3.74], [-3.239, 0.008, 3.74], [-3.239, 3.253, 3.74], [-1.627, 2.617, 4.676], [-1.624, 0.636, 4.672], [-8.094, 2.616, 4.663], [-8.096, 0.64, 4.652], [-4.851, 2.62, 4.677], [-4.856, 0.64, 4.661], [-8.084, 5.216, 6.512], [-4.828, 5.218, 6.518], [-1.656, 5.218, 6.541], [-4.793, 3.241, 6.544], [-1.645, 3.239, 6.545], [-8.057, 3.238, 6.533], [-6.459, 0.633, 7.414], [0.004, 2.598, 7.401], [-0.002, 0.625, 7.398], [-6.42, 2.608, 7.449], [-3.254, 0.624, 7.517], [-3.22, 2.611, 7.577], [-6.414, 5.228, 9.263], [-0.007, 5.221, 9.248], [-0.01, 3.23, 9.246], [-6.262, 3.244, 9.302], [-3.326, 5.208, 9.385], [-3.163, 3.224, 9.477], [-1.635, 0.619, 10.172], [-8.08, 0.428, 10.212], [-4.917, 0.637, 10.36], [-1.521, 2.623, 10.416], [-4.733, 2.637, 10.532], [-8.002, 2.705, 10.714], [-5.68, 0.31, 12.242], [-1.571, 5.34, 12.423], [-0.276, 2.73, 12.792], [-5.082, 3.127, 12.995], [-8.292, 5.167, 13.36], [-3.741, 0.768, 13.777], [-2.573, 3.132, 14.145], [-7.376, 2.495, 14.727], [-5.911, 5.034, 14.894], [-0.627, 1.232, 15.102], [-0.3, 3.852, 15.273], [-4.552, 2.564, 15.757], [-3.37, 5.194, 16.722], [-8.164, 5.319, 16.32], [-1.901, 2.624, 17.063], [-6.209, 1.35, 17.496], [-6.11, 3.962, 17.465], [-0.681, 5.267, 17.746], [-9.0, 2.683, 18.329], [-4.104, 2.435, 18.56], [-7.768, 5.224, 19.186], [-2.382, 4.136, 19.502], [-1.839, 1.523, 19.714], [-6.303, 2.884, 19.972], [-5.108, 5.371, 20.616], [-0.17, 4.835, 20.699], [-3.732, 2.65, 21.367]]}}, {"contact_face": "(0001)", "contact_strains_percent": [5.0, -2.2], "area_angstrom2": 50.8, "formula": "La11O47Pd33Zn47", "electron_barrier_eV": -0.16, "hole_barrier_eV": 2.66, "interface_energy_J_per_m2": -0.34, "rough_electron_barriers_at_the_semiconductors_upper_and_lower_faces_from_the_field_in_its_middle_eV": [-0.27, -0.05], "k_mesh": [6, 4, 1], "largest_force_eV_per_angstrom": 0.061, "relaxation_settled": true, "thickest_mixed_layer_angstrom": 3.2, "contact_atoms": 44, "contact_atoms_over_3.6_angstrom_from_the_semiconductors": 24, "structure_from_the_learned_potential": {"lattice_angstrom": [[0.0, 5.226, 0.0], [-9.716, 0.0, 0.0], [1.478, -2.306, 39.049]], "species": ["Pd", "Pd", "Pd", "La", "Pd", "Pd", "Pd", "Zn", "Pd", "Pd", "Pd", "La", "La", "La", "Zn", "O", "Zn", "O", "O", "O", "O", "Zn", "O", "Zn", "Zn", "O", "Zn", "O", "Zn", "Zn", "O", "O", "O", "O", "Zn", "Zn", "Zn", "Zn", "O", "Zn", "O", "Zn", "O", "Zn", "O", "Zn", "O", "Zn", "O", "Zn", "O", "Zn", "O", "Zn", "O", "Zn", "O", "Zn", "O", "Zn", "O", "Zn", "O", "Zn", "O", "Zn", "O", "Zn", "O", "Zn", "O", "Zn", "O", "Zn", "O", "Zn", "O", "Zn", "O", "Zn", "O", "Zn", "O", "Zn", "O", "Zn", "Zn", "Zn", "O", "O", "O", "O", "Zn", "Zn", "O", "Zn", "O", "O", "O", "Zn", "O", "La", "Zn", "Zn", "O", "O", "Zn", "La", "Pd", "Pd", "Zn", "Pd", "La", "Pd", "Pd", "Pd", "Pd", "Pd", "Pd", "Pd", "La", "La", "Pd", "Pd", "Pd", "Pd", "Pd", "Pd", "Pd", "Pd", "Pd", "Pd", "La", "La", "Pd", "Pd", "Pd", "Pd"], "cartesian_positions_angstrom": [[-3.329, 4.974, -15.504], [-9.596, 4.202, -15.531], [-8.527, 1.617, -15.381], [-5.445, 1.721, -15.318], [-6.926, 4.246, -15.292], [-2.067, 2.345, -15.327], [-1.282, 0.179, -13.696], [-3.376, 3.829, -13.341], [-8.329, 0.105, -13.085], [-3.555, 1.364, -13.02], [-5.665, 4.962, -12.988], [-9.883, 2.756, -12.919], [-6.307, 2.524, -11.902], [-1.67, 0.061, -10.72], [-8.027, 5.137, -10.569], [-1.515, 2.856, -10.509], [-4.939, 5.167, -10.481], [-8.016, 3.084, -10.342], [-5.006, 3.188, -10.093], [-6.522, 0.601, -9.412], [-9.584, 0.511, -9.375], [-3.286, 2.564, -9.416], [-3.405, 0.569, -9.344], [-9.62, 2.516, -9.334], [-6.559, 2.53, -9.012], [-9.71, 3.19, -7.517], [-6.485, 5.236, -7.485], [-3.214, 3.2, -7.55], [-9.693, 5.175, -7.468], [-3.27, 5.182, -7.452], [-6.494, 3.272, -7.292], [-1.619, 0.587, -6.587], [-8.104, 0.619, -6.545], [-4.867, 0.629, -6.551], [-1.621, 2.574, -6.554], [-4.799, 2.605, -6.505], [-8.15, 2.587, -6.456], [-4.862, 0.008, -4.655], [-4.848, 3.256, -4.67], [-1.619, 0.001, -4.668], [-1.618, 3.238, -4.71], [-8.095, 0.009, -4.649], [-8.104, 3.261, -4.645], [-6.478, 2.62, -3.74], [-6.478, 0.64, -3.74], [-3.239, 2.62, -3.74], [-3.239, 0.64, -3.74], [0.0, 2.62, -3.74], [0.0, 0.64, -3.74], [-3.239, 0.008, -1.87], [-3.239, 3.253, -1.87], [0.0, 0.008, -1.87], [0.0, 3.253, -1.87], [-6.478, 0.008, -1.87], [-6.478, 3.253, -1.87], [-4.858, 2.62, -0.935], [-4.858, 0.64, -0.935], [-1.619, 2.62, -0.935], [-1.619, 0.64, -0.935], [-8.097, 2.62, -0.935], [-8.097, 0.64, -0.935], [-1.619, 0.008, 0.935], [-1.619, 3.253, 0.935], [-8.097, 0.008, 0.935], [-8.097, 3.253, 0.935], [-4.858, 0.008, 0.935], [-4.858, 3.253, 0.935], [-3.239, 2.62, 1.87], [-3.239, 0.64, 1.87], [0.0, 2.62, 1.87], [0.0, 0.64, 1.87], [-6.478, 2.62, 1.87], [-6.478, 0.64, 1.87], [0.0, 0.008, 3.74], [0.0, 3.253, 3.74], [-6.478, 0.008, 3.74], [-6.478, 3.253, 3.74], [-3.239, 0.008, 3.74], [-3.239, 3.253, 3.74], [-1.616, 2.603, 4.613], [-1.616, 0.633, 4.651], [-8.094, 2.619, 4.68], [-8.091, 0.626, 4.743], [-4.861, 2.63, 4.644], [-4.869, 0.651, 4.665], [-1.567, 5.156, 6.452], [-4.988, 5.22, 6.473], [-8.06, 5.236, 6.622], [-1.619, 3.189, 6.512], [-4.841, 3.248, 6.548], [-8.071, 3.24, 6.59], [-3.254, 0.527, 7.308], [-3.219, 2.487, 7.337], [-9.717, 2.554, 7.43], [-0.035, 0.57, 7.504], [-6.445, 2.667, 7.53], [-6.446, 0.672, 7.657], [-0.171, 3.143, 9.279], [-3.293, 2.675, 9.372], [-0.191, 5.134, 9.346], [-6.185, 3.509, 9.331], [-3.593, 5.0, 9.419], [-6.498, 0.227, 9.71], [-4.98, 2.339, 10.39], [-8.317, 0.352, 10.356], [-1.741, 0.425, 10.476], [-1.617, 2.482, 10.521], [-8.071, 2.761, 10.738], [-5.478, 0.796, 12.194], [-8.468, 0.076, 12.584], [-5.137, 3.534, 12.712], [-0.402, 2.927, 12.678], [-1.887, 0.253, 12.897], [-7.289, 2.628, 13.621], [-4.675, 1.918, 14.654], [-4.038, 4.555, 14.708], [-6.724, 0.034, 14.657], [-9.398, 1.42, 14.826], [-2.052, 2.746, 14.787], [-9.254, 4.077, 14.928], [-1.969, 0.248, 16.994], [-6.811, 2.924, 16.799], [-3.603, 2.942, 16.984], [-8.296, 0.349, 16.987], [-0.489, 2.786, 17.052], [-5.192, 0.325, 16.945], [-4.324, 1.555, 19.202], [-9.203, 4.182, 19.152], [-1.962, 2.962, 19.336], [-6.79, 0.287, 19.189], [-9.252, 1.57, 19.248], [-4.407, 4.178, 19.279], [-1.776, 0.341, 20.959], [-6.829, 2.912, 20.981], [-3.673, 2.734, 21.574], [-8.451, 0.217, 21.487], [-0.144, 2.981, 21.565], [-5.298, 0.357, 21.515]]}, "structure_relaxed_in_r2scan": {"lattice_angstrom": [[0.0, 5.226, 0.0], [-9.716, 0.0, 0.0], [1.745, -2.34, 39.1]], "species": ["Pd", "Pd", "Pd", "La", "Pd", "Pd", "Pd", "Zn", "Pd", "Pd", "Pd", "La", "La", "La", "Zn", "O", "Zn", "O", "O", "O", "O", "Zn", "O", "Zn", "Zn", "O", "Zn", "O", "Zn", "Zn", "O", "O", "O", "O", "Zn", "Zn", "Zn", "Zn", "O", "Zn", "O", "Zn", "O", "Zn", "O", "Zn", "O", "Zn", "O", "Zn", "O", "Zn", "O", "Zn", "O", "Zn", "O", "Zn", "O", "Zn", "O", "Zn", "O", "Zn", "O", "Zn", "O", "Zn", "O", "Zn", "O", "Zn", "O", "Zn", "O", "Zn", "O", "Zn", "O", "Zn", "O", "Zn", "O", "Zn", "O", "Zn", "Zn", "Zn", "O", "O", "O", "O", "Zn", "Zn", "O", "Zn", "O", "O", "O", "Zn", "O", "La", "Zn", "Zn", "O", "O", "Zn", "La", "Pd", "Pd", "Zn", "Pd", "La", "Pd", "Pd", "Pd", "Pd", "Pd", "Pd", "Pd", "La", "La", "Pd", "Pd", "Pd", "Pd", "Pd", "Pd", "Pd", "Pd", "Pd", "Pd", "La", "La", "Pd", "Pd", "Pd", "Pd"], "cartesian_positions_angstrom": [[-3.787, 4.97, -15.492], [-9.253, 3.911, -15.561], [-8.732, 1.316, -15.544], [-5.598, 1.98, -15.308], [-6.704, 4.514, -15.307], [-2.181, 2.472, -15.411], [-1.34, 0.027, -14.185], [-3.414, 3.888, -13.332], [-8.413, 0.066, -13.088], [-3.442, 1.39, -13.131], [-5.676, 5.167, -12.918], [-10.041, 2.633, -13.135], [-6.375, 2.677, -11.862], [-1.621, 0.065, -10.796], [-8.022, 5.215, -10.572], [-1.496, 2.915, -10.486], [-4.925, 5.231, -10.478], [-7.947, 3.178, -10.203], [-4.971, 3.214, -10.099], [-6.497, 0.63, -9.365], [-9.603, 0.554, -9.372], [-3.244, 2.578, -9.457], [-3.342, 0.58, -9.379], [-9.596, 2.552, -9.354], [-6.486, 2.555, -8.972], [-9.702, 3.207, -7.506], [-6.475, 5.241, -7.481], [-3.202, 3.206, -7.563], [-9.686, 5.191, -7.493], [-3.248, 5.19, -7.497], [-6.468, 3.286, -7.24], [-1.613, 0.597, -6.583], [-8.1, 0.628, -6.536], [-4.838, 0.632, -6.55], [-1.611, 2.583, -6.566], [-4.765, 2.607, -6.501], [-8.144, 2.597, -6.461], [-4.86, 0.009, -4.668], [-4.845, 3.257, -4.656], [-1.62, 0.002, -4.684], [-1.619, 3.239, -4.705], [-8.095, 0.009, -4.659], [-8.105, 3.262, -4.632], [-6.478, 2.62, -3.74], [-6.478, 0.64, -3.74], [-3.239, 2.62, -3.74], [-3.239, 0.64, -3.74], [0.0, 2.62, -3.74], [0.0, 0.64, -3.74], [-3.239, 0.008, -1.87], [-3.239, 3.253, -1.87], [0.0, 0.008, -1.87], [0.0, 3.253, -1.87], [-6.478, 0.008, -1.87], [-6.478, 3.253, -1.87], [-4.858, 2.62, -0.935], [-4.858, 0.64, -0.935], [-1.619, 2.62, -0.935], [-1.619, 0.64, -0.935], [-8.097, 2.62, -0.935], [-8.097, 0.64, -0.935], [-1.619, 0.008, 0.935], [-1.619, 3.253, 0.935], [-8.097, 0.008, 0.935], [-8.097, 3.253, 0.935], [-4.858, 0.008, 0.935], [-4.858, 3.253, 0.935], [-3.239, 2.62, 1.87], [-3.239, 0.64, 1.87], [0.0, 2.62, 1.87], [0.0, 0.64, 1.87], [-6.478, 2.62, 1.87], [-6.478, 0.64, 1.87], [0.0, 0.008, 3.74], [0.0, 3.253, 3.74], [-6.478, 0.008, 3.74], [-6.478, 3.253, 3.74], [-3.239, 0.008, 3.74], [-3.239, 3.253, 3.74], [-1.618, 2.6, 4.626], [-1.617, 0.63, 4.643], [-8.093, 2.618, 4.696], [-8.094, 0.627, 4.728], [-4.862, 2.626, 4.658], [-4.869, 0.647, 4.657], [-1.591, 5.151, 6.457], [-5.003, 5.218, 6.483], [-8.078, 5.241, 6.63], [-1.648, 3.184, 6.51], [-4.858, 3.24, 6.545], [-8.093, 3.246, 6.584], [-3.271, 0.515, 7.311], [-3.243, 2.472, 7.369], [-9.739, 2.559, 7.446], [-0.059, 0.577, 7.493], [-6.465, 2.668, 7.549], [-6.474, 0.682, 7.616], [-0.23, 3.175, 9.268], [-3.326, 2.652, 9.379], [-0.187, 5.158, 9.356], [-6.23, 3.505, 9.337], [-3.521, 4.984, 9.454], [-6.485, 0.227, 9.708], [-5.039, 2.294, 10.385], [-8.314, 0.391, 10.335], [-1.706, 0.471, 10.505], [-1.659, 2.527, 10.597], [-8.132, 2.772, 10.731], [-5.456, 0.756, 12.235], [-8.344, 0.037, 12.589], [-5.056, 3.465, 12.689], [-0.449, 3.03, 12.706], [-1.863, 0.312, 12.948], [-7.264, 2.682, 13.584], [-4.594, 1.911, 14.653], [-4.089, 4.536, 14.706], [-6.742, 0.111, 14.726], [-9.353, 1.436, 14.775], [-2.002, 2.803, 14.884], [-9.216, 4.094, 14.961], [-1.95, 0.245, 16.997], [-6.785, 2.964, 16.714], [-3.625, 2.93, 17.018], [-8.345, 0.427, 17.034], [-0.402, 2.748, 17.092], [-5.14, 0.386, 16.972], [-4.295, 1.558, 19.27], [-9.234, 4.217, 19.204], [-1.95, 2.992, 19.333], [-6.791, 0.331, 19.198], [-9.257, 1.611, 19.358], [-4.439, 4.193, 19.262], [-1.74, 0.362, 20.95], [-6.797, 2.929, 20.846], [-3.648, 2.919, 21.511], [-8.415, 0.177, 21.504], [-0.011, 2.883, 21.836], [-5.332, 0.4, 21.584]]}}, {"contact_face": "(10-11)", "contact_strains_percent": [0.7, -2.2], "area_angstrom2": 67.7, "formula": "La12O68Pd40Zn67", "electron_barrier_eV": -0.1, "hole_barrier_eV": 2.6, "interface_energy_J_per_m2": -0.31, "rough_electron_barriers_at_the_semiconductors_upper_and_lower_faces_from_the_field_in_its_middle_eV": [-0.2, 0.0], "k_mesh": [6, 2, 1], "largest_force_eV_per_angstrom": 0.072, "relaxation_settled": true, "thickest_mixed_layer_angstrom": 1.5, "contact_atoms": 52, "contact_atoms_over_3.6_angstrom_from_the_semiconductors": 29, "structure_from_the_learned_potential": {"lattice_angstrom": [[0.0, 5.226, 0.0], [-12.955, 0.0, 0.0], [1.278, 1.083, 38.661]], "species": ["La", "La", "Pd", "Pd", "Pd", "Pd", "Pd", "Pd", "Pd", "Pd", "Pd", "Pd", "Pd", "Pd", "Pd", "Pd", "Zn", "La", "Zn", "Zn", "O", "La", "O", "O", "La", "O", "O", "Zn", "O", "O", "Zn", "Zn", "Zn", "O", "Zn", "O", "Zn", "O", "O", "O", "Zn", "Zn", "O", "Zn", "O", "Zn", "Zn", "Zn", "O", "O", "O", "O", "O", "O", "Zn", "Zn", "Zn", "Zn", "Zn", "O", "Zn", "O", "Zn", "O", "Zn", "O", "Zn", "O", "Zn", "O", "Zn", "O", "Zn", "O", "Zn", "O", "Zn", "O", "Zn", "O", "Zn", "O", "Zn", "O", "Zn", "O", "Zn", "O", "Zn", "O", "Zn", "O", "Zn", "O", "Zn", "O", "Zn", "O", "Zn", "O", "Zn", "O", "Zn", "O", "Zn", "O", "Zn", "O", "Zn", "O", "Zn", "O", "Zn", "O", "Zn", "O", "Zn", "O", "Zn", "O", "Zn", "O", "Zn", "Zn", "Zn", "Zn", "O", "O", "O", "O", "O", "O", "Zn", "O", "Zn", "O", "Zn", "Zn", "Zn", "Zn", "Zn", "Zn", "O", "O", "O", "O", "O", "O", "O", "Zn", "Zn", "O", "La", "Zn", "La", "La", "Zn", "Pd", "Pd", "Pd", "Pd", "Pd", "Pd", "Pd", "Pd", "Pd", "Pd", "La", "La", "Pd", "Pd", "Pd", "Pd", "Pd", "Pd", "La", "La", "Pd", "Pd", "Pd", "Pd", "Pd", "Pd", "Pd", "Pd", "Pd", "Pd"], "cartesian_positions_angstrom": [[-8.976, 3.592, -17.485], [-2.554, 1.174, -17.342], [-12.608, 2.12, -17.29], [-5.969, 2.42, -17.212], [-5.96, 5.009, -17.019], [-12.098, 4.736, -16.986], [-1.69, 3.851, -16.24], [-8.171, 0.977, -16.064], [-10.682, 1.355, -15.48], [-4.296, 3.872, -15.28], [-4.486, 1.272, -15.179], [-0.543, 0.74, -14.997], [-9.614, 3.918, -14.832], [-6.903, 2.97, -14.733], [-12.454, 3.23, -14.701], [-2.367, 2.539, -14.065], [-11.492, 5.165, -13.577], [-6.638, 0.146, -13.494], [-2.968, 5.156, -13.33], [-4.367, 2.494, -12.44], [-4.712, 0.549, -12.209], [-9.553, 2.402, -12.204], [-1.526, 0.218, -12.063], [-8.32, 0.534, -12.072], [-0.464, 2.252, -12.033], [-11.38, 0.918, -11.97], [-4.808, 3.134, -10.554], [-4.823, 5.134, -10.374], [-11.329, 3.205, -10.326], [-8.216, 3.168, -10.315], [-11.348, 5.175, -10.244], [-8.126, 5.15, -10.226], [-1.671, 5.067, -10.174], [-1.53, 3.105, -10.103], [-6.469, 2.56, -9.544], [-6.45, 0.564, -9.432], [-3.274, 2.526, -9.389], [-0.01, 0.613, -9.318], [-3.282, 0.548, -9.327], [-9.74, 0.627, -9.301], [-9.754, 2.606, -9.176], [-12.848, 2.587, -9.11], [-6.466, 3.198, -7.633], [-6.463, 5.192, -7.536], [-3.269, 3.197, -7.525], [-3.267, 5.181, -7.448], [-0.012, 5.24, -7.415], [-9.707, 5.239, -7.414], [-9.709, 3.259, -7.383], [-12.938, 3.264, -7.335], [-8.056, 0.623, -6.559], [-4.886, 0.604, -6.55], [-1.65, 0.624, -6.537], [-11.335, 0.642, -6.52], [-4.893, 2.588, -6.577], [-8.019, 2.607, -6.555], [-1.678, 2.605, -6.524], [-11.312, 2.61, -6.442], [-4.861, -0.002, -4.666], [-4.863, 3.237, -4.712], [-1.623, 0.003, -4.654], [-1.625, 3.25, -4.674], [-11.337, 0.013, -4.64], [-11.332, 3.269, -4.623], [-8.091, 0.006, -4.67], [-8.089, 3.246, -4.697], [-6.478, 2.62, -3.74], [-6.478, 0.64, -3.74], [-3.239, 2.62, -3.74], [-3.239, 0.64, -3.74], [0.0, 2.62, -3.74], [0.0, 0.64, -3.74], [-9.716, 2.62, -3.74], [-9.716, 0.64, -3.74], [-3.239, 0.008, -1.87], [-3.239, 3.253, -1.87], [0.0, 0.008, -1.87], [0.0, 3.253, -1.87], [-9.716, 0.008, -1.87], [-9.716, 3.253, -1.87], [-6.478, 0.008, -1.87], [-6.478, 3.253, -1.87], [-4.858, 2.62, -0.935], [-4.858, 0.64, -0.935], [-1.619, 2.62, -0.935], [-1.619, 0.64, -0.935], [-11.336, 2.62, -0.935], [-11.336, 0.64, -0.935], [-8.097, 2.62, -0.935], [-8.097, 0.64, -0.935], [-1.619, 0.008, 0.935], [-1.619, 3.253, 0.935], [-11.336, 0.008, 0.935], [-11.336, 3.253, 0.935], [-8.097, 0.008, 0.935], [-8.097, 3.253, 0.935], [-4.858, 0.008, 0.935], [-4.858, 3.253, 0.935], [-3.239, 2.62, 1.87], [-3.239, 0.64, 1.87], [0.0, 2.62, 1.87], [0.0, 0.64, 1.87], [-9.716, 2.62, 1.87], [-9.716, 0.64, 1.87], [-6.478, 2.62, 1.87], [-6.478, 0.64, 1.87], [0.0, 0.008, 3.74], [0.0, 3.253, 3.74], [-9.716, 0.008, 3.74], [-9.716, 3.253, 3.74], [-6.478, 0.008, 3.74], [-6.478, 3.253, 3.74], [-3.239, 0.008, 3.74], [-3.239, 3.253, 3.74], [-1.62, 2.631, 4.682], [-1.618, 0.65, 4.649], [-11.342, 2.619, 4.662], [-11.339, 0.638, 4.67], [-8.097, 2.624, 4.656], [-8.096, 0.645, 4.67], [-4.851, 2.624, 4.668], [-4.857, 0.642, 4.67], [-1.612, 5.18, 6.449], [-4.836, 5.211, 6.503], [-11.37, 5.201, 6.502], [-8.092, 5.234, 6.516], [-8.092, 3.249, 6.555], [-11.402, 3.223, 6.56], [-4.789, 3.233, 6.568], [-1.621, 3.211, 6.599], [-9.74, 0.641, 7.404], [-6.457, 0.646, 7.427], [-9.743, 2.622, 7.414], [-3.198, 0.611, 7.427], [-6.446, 2.629, 7.426], [-0.04, 0.585, 7.458], [-0.022, 2.567, 7.567], [-3.216, 2.588, 7.587], [-3.036, 5.065, 9.156], [-0.184, 5.049, 9.213], [-9.841, 5.266, 9.227], [-6.355, 5.289, 9.264], [-9.868, 3.237, 9.292], [-6.3, 3.254, 9.303], [-0.087, 3.09, 9.517], [-3.15, 3.121, 9.561], [-4.667, 0.505, 10.122], [-11.498, 0.475, 10.148], [-8.114, 0.42, 10.192], [-11.372, 2.456, 10.372], [-4.822, 2.466, 10.406], [-1.628, 0.329, 10.528], [-8.081, 3.228, 10.765], [-1.591, 2.394, 10.803], [-3.677, 5.016, 12.072], [-12.326, 5.027, 12.188], [-8.234, 0.789, 12.206], [-10.395, 2.208, 12.762], [-5.886, 2.051, 12.763], [-2.951, 2.321, 13.252], [-0.288, 2.422, 13.195], [-6.57, 4.606, 13.345], [-9.353, 4.574, 13.786], [-11.487, 0.782, 14.844], [-4.712, 0.77, 14.895], [-4.795, 3.418, 14.925], [-11.407, 3.385, 15.006], [-8.207, 2.1, 15.141], [-1.833, 4.704, 15.408], [-6.923, 4.747, 16.042], [-0.568, 2.109, 16.025], [-9.677, 4.778, 16.527], [-3.196, 2.156, 16.605], [-5.854, 2.098, 17.103], [-12.341, 4.761, 17.151], [-11.254, 2.108, 18.246], [-4.767, 4.724, 18.286], [-8.008, 3.389, 18.154], [-1.554, 0.837, 18.237], [-7.993, 0.781, 18.204], [-1.512, 3.453, 18.303], [-10.122, 4.675, 19.286], [-3.671, 2.112, 19.341], [-12.74, 4.911, 19.84], [-6.322, 2.073, 19.844], [-9.021, 2.119, 20.377], [-2.522, 4.842, 20.507]]}, "structure_relaxed_in_r2scan": {"lattice_angstrom": [[0.0, 5.226, 0.0], [-12.955, 0.0, 0.0], [1.282, 1.05, 38.664]], "species": ["La", "La", "Pd", "Pd", "Pd", "Pd", "Pd", "Pd", "Pd", "Pd", "Pd", "Pd", "Pd", "Pd", "Pd", "Pd", "Zn", "La", "Zn", "Zn", "O", "La", "O", "O", "La", "O", "O", "Zn", "O", "O", "Zn", "Zn", "Zn", "O", "Zn", "O", "Zn", "O", "O", "O", "Zn", "Zn", "O", "Zn", "O", "Zn", "Zn", "Zn", "O", "O", "O", "O", "O", "O", "Zn", "Zn", "Zn", "Zn", "Zn", "O", "Zn", "O", "Zn", "O", "Zn", "O", "Zn", "O", "Zn", "O", "Zn", "O", "Zn", "O", "Zn", "O", "Zn", "O", "Zn", "O", "Zn", "O", "Zn", "O", "Zn", "O", "Zn", "O", "Zn", "O", "Zn", "O", "Zn", "O", "Zn", "O", "Zn", "O", "Zn", "O", "Zn", "O", "Zn", "O", "Zn", "O", "Zn", "O", "Zn", "O", "Zn", "O", "Zn", "O", "Zn", "O", "Zn", "O", "Zn", "O", "Zn", "O", "Zn", "Zn", "Zn", "Zn", "O", "O", "O", "O", "O", "O", "Zn", "O", "Zn", "O", "Zn", "Zn", "Zn", "Zn", "Zn", "Zn", "O", "O", "O", "O", "O", "O", "O", "Zn", "Zn", "O", "La", "Zn", "La", "La", "Zn", "Pd", "Pd", "Pd", "Pd", "Pd", "Pd", "Pd", "Pd", "Pd", "Pd", "La", "La", "Pd", "Pd", "Pd", "Pd", "Pd", "Pd", "La", "La", "Pd", "Pd", "Pd", "Pd", "Pd", "Pd", "Pd", "Pd", "Pd", "Pd"], "cartesian_positions_angstrom": [[-8.977, 3.63, -17.508], [-2.559, 1.194, -17.37], [-12.644, 2.114, -17.311], [-5.98, 2.469, -17.199], [-5.963, 5.057, -17.018], [-12.056, 4.72, -16.988], [-1.703, 3.902, -16.256], [-8.194, 1.023, -16.086], [-10.709, 1.391, -15.497], [-4.333, 3.872, -15.238], [-4.496, 1.28, -15.192], [-0.51, 0.738, -14.998], [-9.618, 3.928, -14.826], [-6.908, 2.942, -14.697], [-12.467, 3.255, -14.723], [-2.357, 2.536, -14.102], [-11.489, 5.178, -13.603], [-6.623, 0.169, -13.503], [-2.907, 5.191, -13.437], [-4.388, 2.512, -12.514], [-4.761, 0.591, -12.199], [-9.542, 2.403, -12.186], [-1.546, 0.222, -12.053], [-8.33, 0.531, -12.057], [-0.493, 2.244, -12.063], [-11.382, 0.922, -11.964], [-4.802, 3.142, -10.557], [-4.818, 5.141, -10.398], [-11.311, 3.222, -10.297], [-8.208, 3.172, -10.294], [-11.346, 5.187, -10.25], [-8.12, 5.15, -10.227], [-1.668, 5.061, -10.178], [-1.521, 3.103, -10.098], [-6.453, 2.556, -9.564], [-6.448, 0.567, -9.422], [-3.276, 2.526, -9.415], [-0.007, 0.609, -9.304], [-3.282, 0.549, -9.326], [-9.734, 0.629, -9.288], [-9.745, 2.608, -9.164], [-12.837, 2.587, -9.122], [-6.462, 3.2, -7.628], [-6.458, 5.192, -7.546], [-3.267, 3.198, -7.528], [-3.268, 5.181, -7.463], [-0.011, 5.234, -7.422], [-9.705, 5.239, -7.417], [-9.706, 3.261, -7.365], [-12.936, 3.259, -7.333], [-8.052, 0.624, -6.554], [-4.883, 0.607, -6.546], [-1.65, 0.622, -6.533], [-11.334, 0.64, -6.512], [-4.888, 2.589, -6.584], [-8.011, 2.607, -6.558], [-1.678, 2.602, -6.536], [-11.314, 2.607, -6.442], [-4.861, -0.004, -4.675], [-4.862, 3.235, -4.706], [-1.623, 0.001, -4.662], [-1.624, 3.247, -4.671], [-11.336, 0.01, -4.644], [-11.333, 3.269, -4.615], [-8.089, 0.005, -4.677], [-8.089, 3.246, -4.69], [-6.478, 2.62, -3.74], [-6.478, 0.64, -3.74], [-3.239, 2.62, -3.74], [-3.239, 0.64, -3.74], [0.0, 2.62, -3.74], [0.0, 0.64, -3.74], [-9.716, 2.62, -3.74], [-9.716, 0.64, -3.74], [-3.239, 0.008, -1.87], [-3.239, 3.253, -1.87], [0.0, 0.008, -1.87], [0.0, 3.253, -1.87], [-9.716, 0.008, -1.87], [-9.716, 3.253, -1.87], [-6.478, 0.008, -1.87], [-6.478, 3.253, -1.87], [-4.858, 2.62, -0.935], [-4.858, 0.64, -0.935], [-1.619, 2.62, -0.935], [-1.619, 0.64, -0.935], [-11.336, 2.62, -0.935], [-11.336, 0.64, -0.935], [-8.097, 2.62, -0.935], [-8.097, 0.64, -0.935], [-1.619, 0.008, 0.935], [-1.619, 3.253, 0.935], [-11.336, 0.008, 0.935], [-11.336, 3.253, 0.935], [-8.097, 0.008, 0.935], [-8.097, 3.253, 0.935], [-4.858, 0.008, 0.935], [-4.858, 3.253, 0.935], [-3.239, 2.62, 1.87], [-3.239, 0.64, 1.87], [0.0, 2.62, 1.87], [0.0, 0.64, 1.87], [-9.716, 2.62, 1.87], [-9.716, 0.64, 1.87], [-6.478, 2.62, 1.87], [-6.478, 0.64, 1.87], [0.0, 0.008, 3.74], [0.0, 3.253, 3.74], [-9.716, 0.008, 3.74], [-9.716, 3.253, 3.74], [-6.478, 0.008, 3.74], [-6.478, 3.253, 3.74], [-3.239, 0.008, 3.74], [-3.239, 3.253, 3.74], [-1.62, 2.629, 4.7], [-1.618, 0.648, 4.645], [-11.345, 2.615, 4.672], [-11.339, 0.635, 4.667], [-8.097, 2.62, 4.662], [-8.097, 0.643, 4.662], [-4.848, 2.619, 4.676], [-4.857, 0.64, 4.662], [-1.61, 5.177, 6.457], [-4.834, 5.205, 6.507], [-11.378, 5.196, 6.512], [-8.098, 5.231, 6.521], [-8.099, 3.248, 6.546], [-11.415, 3.22, 6.555], [-4.783, 3.229, 6.558], [-1.622, 3.206, 6.604], [-9.745, 0.64, 7.395], [-6.459, 0.645, 7.407], [-9.753, 2.618, 7.418], [-3.198, 0.606, 7.419], [-6.444, 2.623, 7.42], [-0.043, 0.582, 7.465], [-0.026, 2.563, 7.602], [-3.217, 2.579, 7.614], [-3.051, 5.059, 9.162], [-0.194, 5.048, 9.237], [-9.85, 5.282, 9.239], [-6.358, 5.301, 9.262], [-9.901, 3.25, 9.269], [-6.3, 3.266, 9.267], [-0.087, 3.086, 9.531], [-3.164, 3.114, 9.555], [-4.677, 0.512, 10.101], [-11.504, 0.478, 10.142], [-8.114, 0.452, 10.153], [-11.371, 2.457, 10.426], [-4.847, 2.481, 10.437], [-1.65, 0.362, 10.489], [-8.093, 3.216, 10.692], [-1.594, 2.402, 10.847], [-3.725, 5.059, 12.072], [-12.264, 5.02, 12.204], [-8.153, 0.794, 12.201], [-10.336, 2.163, 12.77], [-5.879, 2.062, 12.764], [-2.929, 2.36, 13.273], [-0.278, 2.403, 13.224], [-6.546, 4.602, 13.35], [-9.4, 4.641, 13.756], [-11.518, 0.785, 14.85], [-4.677, 0.788, 14.876], [-4.78, 3.42, 14.933], [-11.394, 3.388, 14.989], [-8.214, 2.139, 15.185], [-1.842, 4.707, 15.452], [-6.898, 4.773, 16.048], [-0.531, 2.116, 16.083], [-9.671, 4.815, 16.511], [-3.189, 2.165, 16.624], [-5.861, 2.101, 17.086], [-12.339, 4.745, 17.151], [-11.252, 2.108, 18.246], [-4.775, 4.72, 18.301], [-8.024, 3.376, 18.133], [-1.567, 0.818, 18.244], [-7.967, 0.76, 18.23], [-1.512, 3.444, 18.326], [-10.126, 4.68, 19.264], [-3.662, 2.106, 19.355], [-12.73, 4.91, 19.842], [-6.316, 2.108, 19.845], [-9.028, 2.12, 20.369], [-2.521, 4.838, 20.53]]}}, {"contact_face": "(10-10)", "contact_strains_percent": [-2.2, -3.4], "area_angstrom2": 67.7, "formula": "La13O64Pd46Zn64", "electron_barrier_eV": -0.08, "hole_barrier_eV": 2.58, "interface_energy_J_per_m2": -0.22, "rough_electron_barriers_at_the_semiconductors_upper_and_lower_faces_from_the_field_in_its_middle_eV": [0.02, -0.18], "k_mesh": [6, 2, 1], "largest_force_eV_per_angstrom": 0.073, "relaxation_settled": true, "thickest_mixed_layer_angstrom": 3.8, "contact_atoms": 59, "contact_atoms_over_3.6_angstrom_from_the_semiconductors": 39, "structure_from_the_learned_potential": {"lattice_angstrom": [[0.0, 5.226, 0.0], [-12.955, 0.0, 0.0], [-4.342, 0.079, 38.858]], "species": ["Pd", "Pd", "Pd", "Pd", "Pd", "Pd", "Pd", "Pd", "Zn", "Pd", "Pd", "Pd", "Pd", "La", "La", "La", "Pd", "Pd", "La", "Zn", "O", "O", "Zn", "Zn", "O", "O", "O", "O", "Zn", "Zn", "O", "O", "Zn", "Zn", "O", "O", "Zn", "Zn", "O", "O", "Zn", "Zn", "O", "O", "O", "O", "Zn", "Zn", "Zn", "Zn", "Zn", "O", "Zn", "O", "Zn", "O", "Zn", "O", "Zn", "O", "Zn", "O", "Zn", "O", "Zn", "O", "Zn", "O", "Zn", "O", "Zn", "O", "Zn", "O", "Zn", "O", "Zn", "O", "Zn", "O", "Zn", "O", "Zn", "O", "Zn", "O", "Zn", "O", "Zn", "O", "Zn", "O", "Zn", "O", "Zn", "O", "Zn", "O", "Zn", "O", "Zn", "O", "Zn", "O", "Zn", "O", "Zn", "O", "Zn", "O", "Zn", "O", "Zn", "O", "Zn", "Zn", "Zn", "Zn", "O", "O", "O", "O", "O", "O", "Zn", "Zn", "O", "O", "Zn", "Zn", "Zn", "Zn", "Zn", "Zn", "O", "O", "O", "O", "O", "O", "O", "Zn", "Zn", "Zn", "O", "Zn", "Pd", "Pd", "La", "La", "La", "Pd", "Pd", "Pd", "Pd", "Pd", "Pd", "Pd", "Pd", "Pd", "Pd", "Pd", "Pd", "La", "La", "La", "Pd", "Pd", "Pd", "Pd", "Pd", "Pd", "Pd", "Pd", "Pd", "Pd", "Pd", "Pd", "Pd", "Pd", "Pd", "La", "La", "La", "Pd", "Pd", "Pd"], "cartesian_positions_angstrom": [[-11.336, 2.684, -15.649], [-2.932, 2.774, -15.515], [-6.764, 2.792, -15.526], [-4.854, 0.961, -16.32], [-0.707, 1.298, -14.947], [-8.992, 1.298, -14.945], [-9.076, 3.897, -14.591], [-0.632, 3.899, -14.615], [-4.85, 4.241, -14.58], [-11.33, 0.088, -14.487], [-6.96, 0.028, -13.475], [-2.745, 0.036, -13.491], [-4.859, 1.709, -13.761], [-11.339, 2.788, -12.595], [-2.29, 2.683, -12.434], [-7.433, 2.679, -12.426], [-9.567, 0.337, -12.452], [-0.147, 0.329, -12.456], [-4.86, 5.287, -10.912], [-11.337, 0.047, -10.42], [-4.86, 2.926, -10.491], [-11.337, 3.23, -10.3], [-1.471, 5.203, -10.334], [-8.249, 5.204, -10.331], [-8.064, 3.208, -10.235], [-1.656, 3.207, -10.24], [-3.156, 0.576, -9.413], [-6.561, 0.576, -9.413], [-12.939, 2.584, -9.332], [-9.737, 2.585, -9.328], [-9.782, 0.613, -9.279], [-12.894, 0.613, -9.282], [-3.257, 2.57, -9.268], [-6.463, 2.57, -9.264], [-0.003, 3.225, -7.479], [-9.715, 3.226, -7.476], [-3.223, 5.211, -7.48], [-6.496, 5.211, -7.479], [-3.253, 3.228, -7.467], [-6.463, 3.228, -7.465], [-9.737, 5.202, -7.423], [-12.938, 5.202, -7.426], [-4.859, 0.615, -6.586], [-8.09, 0.619, -6.546], [-1.629, 0.619, -6.547], [-11.338, 0.624, -6.505], [-11.337, 2.6, -6.529], [-1.607, 2.599, -6.526], [-8.11, 2.599, -6.525], [-4.858, 2.594, -6.501], [-4.858, 0.014, -4.67], [-4.858, 3.257, -4.674], [-1.618, 0.004, -4.656], [-1.622, 3.248, -4.681], [-11.336, -0.005, -4.637], [-11.336, 3.245, -4.674], [-8.098, 0.004, -4.656], [-8.094, 3.248, -4.68], [-6.478, 2.62, -3.74], [-6.478, 0.64, -3.74], [-3.239, 2.62, -3.74], [-3.239, 0.64, -3.74], [0.0, 2.62, -3.74], [0.0, 0.64, -3.74], [-9.716, 2.62, -3.74], [-9.716, 0.64, -3.74], [-3.239, 0.008, -1.87], [-3.239, 3.253, -1.87], [0.0, 0.008, -1.87], [0.0, 3.253, -1.87], [-9.716, 0.008, -1.87], [-9.716, 3.253, -1.87], [-6.478, 0.008, -1.87], [-6.478, 3.253, -1.87], [-4.858, 2.62, -0.935], [-4.858, 0.64, -0.935], [-1.619, 2.62, -0.935], [-1.619, 0.64, -0.935], [-11.336, 2.62, -0.935], [-11.336, 0.64, -0.935], [-8.097, 2.62, -0.935], [-8.097, 0.64, -0.935], [-1.619, 0.008, 0.935], [-1.619, 3.253, 0.935], [-11.336, 0.008, 0.935], [-11.336, 3.253, 0.935], [-8.097, 0.008, 0.935], [-8.097, 3.253, 0.935], [-4.858, 0.008, 0.935], [-4.858, 3.253, 0.935], [-3.239, 2.62, 1.87], [-3.239, 0.64, 1.87], [0.0, 2.62, 1.87], [0.0, 0.64, 1.87], [-9.716, 2.62, 1.87], [-9.716, 0.64, 1.87], [-6.478, 2.62, 1.87], [-6.478, 0.64, 1.87], [0.0, 0.008, 3.74], [0.0, 3.253, 3.74], [-9.716, 0.008, 3.74], [-9.716, 3.253, 3.74], [-6.478, 0.008, 3.74], [-6.478, 3.253, 3.74], [-3.239, 0.008, 3.74], [-3.239, 3.253, 3.74], [-1.622, 2.622, 4.667], [-1.623, 0.64, 4.674], [-11.336, 2.612, 4.651], [-11.336, 0.633, 4.678], [-8.093, 2.622, 4.668], [-8.093, 0.639, 4.676], [-4.859, 2.632, 4.666], [-4.859, 0.653, 4.649], [-4.862, 5.211, 6.464], [-1.629, 5.215, 6.518], [-8.084, 5.216, 6.521], [-11.336, 5.218, 6.536], [-11.335, 3.234, 6.534], [-4.861, 3.242, 6.564], [-8.049, 3.236, 6.564], [-1.658, 3.234, 6.564], [-0.019, 0.615, 7.45], [-9.697, 0.617, 7.448], [-9.705, 2.593, 7.421], [-0.004, 2.591, 7.428], [-3.275, 0.631, 7.442], [-6.442, 0.632, 7.453], [-6.454, 2.614, 7.531], [-3.261, 2.611, 7.513], [-3.375, 5.168, 9.22], [-6.342, 5.171, 9.234], [-9.65, 5.21, 9.304], [-0.062, 5.205, 9.306], [-0.034, 3.221, 9.304], [-9.671, 3.226, 9.292], [-6.374, 3.201, 9.474], [-3.341, 3.199, 9.45], [-11.334, 0.64, 10.125], [-1.743, 0.575, 10.18], [-7.976, 0.591, 10.185], [-11.32, 2.659, 10.266], [-1.664, 2.575, 10.295], [-8.063, 2.59, 10.32], [-4.855, 0.514, 10.554], [-4.847, 2.549, 10.637], [-0.133, 3.023, 12.214], [-9.581, 3.081, 12.254], [-2.818, 0.11, 12.219], [-6.93, 0.114, 12.231], [-11.338, 0.207, 12.407], [-2.758, 2.74, 13.129], [-6.99, 2.753, 13.188], [-11.348, 2.731, 14.214], [-4.865, 1.495, 14.324], [-9.115, 1.29, 14.238], [-0.638, 1.312, 14.283], [-4.863, 4.069, 14.346], [-0.715, 3.917, 14.717], [-9.047, 3.89, 14.852], [-11.33, 0.107, 15.387], [-6.985, 0.223, 15.322], [-2.771, 0.223, 15.359], [-2.747, 2.798, 16.802], [-6.984, 2.794, 16.803], [-11.425, 2.759, 17.061], [-0.548, 0.301, 16.893], [-4.9, 0.145, 16.86], [-9.168, 0.568, 16.922], [-2.713, 0.178, 18.424], [-7.075, 0.167, 18.486], [-11.292, 0.156, 18.522], [-0.537, 4.047, 19.207], [-4.889, 4.093, 19.247], [-9.178, 3.694, 18.715], [-0.54, 1.444, 19.367], [-4.884, 1.495, 19.238], [-9.179, 1.105, 19.815], [-2.718, 2.793, 20.102], [-7.092, 2.753, 20.056], [-11.269, 2.761, 20.146], [-2.728, 0.184, 21.492], [-6.669, 0.154, 21.632], [-11.733, 0.153, 21.676], [-0.502, 2.913, 21.705], [-4.948, 2.866, 21.681], [-9.161, 3.67, 21.546]]}, "structure_relaxed_in_r2scan": {"lattice_angstrom": [[0.0, 5.226, 0.0], [-12.955, 0.0, 0.0], [-4.34, 0.064, 38.91]], "species": ["Pd", "Pd", "Pd", "Pd", "Pd", "Pd", "Pd", "Pd", "Zn", "Pd", "Pd", "Pd", "Pd", "La", "La", "La", "Pd", "Pd", "La", "Zn", "O", "O", "Zn", "Zn", "O", "O", "O", "O", "Zn", "Zn", "O", "O", "Zn", "Zn", "O", "O", "Zn", "Zn", "O", "O", "Zn", "Zn", "O", "O", "O", "O", "Zn", "Zn", "Zn", "Zn", "Zn", "O", "Zn", "O", "Zn", "O", "Zn", "O", "Zn", "O", "Zn", "O", "Zn", "O", "Zn", "O", "Zn", "O", "Zn", "O", "Zn", "O", "Zn", "O", "Zn", "O", "Zn", "O", "Zn", "O", "Zn", "O", "Zn", "O", "Zn", "O", "Zn", "O", "Zn", "O", "Zn", "O", "Zn", "O", "Zn", "O", "Zn", "O", "Zn", "O", "Zn", "O", "Zn", "O", "Zn", "O", "Zn", "O", "Zn", "O", "Zn", "O", "Zn", "O", "Zn", "Zn", "Zn", "Zn", "O", "O", "O", "O", "O", "O", "Zn", "Zn", "O", "O", "Zn", "Zn", "Zn", "Zn", "Zn", "Zn", "O", "O", "O", "O", "O", "O", "O", "Zn", "Zn", "Zn", "O", "Zn", "Pd", "Pd", "La", "La", "La", "Pd", "Pd", "Pd", "Pd", "Pd", "Pd", "Pd", "Pd", "Pd", "Pd", "Pd", "Pd", "La", "La", "La", "Pd", "Pd", "Pd", "Pd", "Pd", "Pd", "Pd", "Pd", "Pd", "Pd", "Pd", "Pd", "Pd", "Pd", "Pd", "La", "La", "La", "Pd", "Pd", "Pd"], "cartesian_positions_angstrom": [[-11.338, 2.694, -15.653], [-2.932, 2.795, -15.531], [-6.77, 2.808, -15.538], [-4.852, 0.991, -16.342], [-0.718, 1.317, -14.955], [-8.991, 1.323, -14.952], [-9.082, 3.921, -14.649], [-0.63, 3.919, -14.672], [-4.853, 4.254, -14.626], [-11.332, 0.104, -14.568], [-6.959, 0.026, -13.524], [-2.751, 0.031, -13.535], [-4.858, 1.702, -13.764], [-11.335, 2.834, -12.612], [-2.281, 2.7, -12.448], [-7.431, 2.696, -12.441], [-9.596, 0.326, -12.494], [-0.118, 0.317, -12.499], [-4.858, 5.272, -10.836], [-11.337, 0.09, -10.458], [-4.86, 2.938, -10.423], [-11.336, 3.241, -10.307], [-1.414, 5.227, -10.384], [-8.301, 5.226, -10.381], [-8.059, 3.213, -10.246], [-1.659, 3.214, -10.251], [-3.12, 0.578, -9.41], [-6.595, 0.576, -9.408], [-12.932, 2.593, -9.345], [-9.742, 2.592, -9.344], [-9.788, 0.626, -9.26], [-12.885, 0.627, -9.26], [-3.233, 2.566, -9.268], [-6.484, 2.565, -9.264], [-0.001, 3.226, -7.474], [-9.716, 3.226, -7.473], [-3.21, 5.208, -7.491], [-6.507, 5.208, -7.489], [-3.25, 3.228, -7.461], [-6.467, 3.227, -7.459], [-9.741, 5.203, -7.435], [-12.932, 5.204, -7.436], [-4.858, 0.61, -6.594], [-8.09, 0.619, -6.537], [-1.628, 0.619, -6.537], [-11.337, 0.625, -6.491], [-11.337, 2.596, -6.535], [-1.6, 2.596, -6.53], [-8.117, 2.596, -6.529], [-4.858, 2.591, -6.506], [-4.858, 0.014, -4.682], [-4.858, 3.256, -4.671], [-1.617, 0.002, -4.661], [-1.622, 3.248, -4.676], [-11.336, -0.008, -4.641], [-11.336, 3.242, -4.67], [-8.099, 0.002, -4.661], [-8.095, 3.248, -4.676], [-6.478, 2.62, -3.74], [-6.478, 0.64, -3.74], [-3.239, 2.62, -3.74], [-3.239, 0.64, -3.74], [0.0, 2.62, -3.74], [0.0, 0.64, -3.74], [-9.716, 2.62, -3.74], [-9.716, 0.64, -3.74], [-3.239, 0.008, -1.87], [-3.239, 3.253, -1.87], [0.0, 0.008, -1.87], [0.0, 3.253, -1.87], [-9.716, 0.008, -1.87], [-9.716, 3.253, -1.87], [-6.478, 0.008, -1.87], [-6.478, 3.253, -1.87], [-4.858, 2.62, -0.935], [-4.858, 0.64, -0.935], [-1.619, 2.62, -0.935], [-1.619, 0.64, -0.935], [-11.336, 2.62, -0.935], [-11.336, 0.64, -0.935], [-8.097, 2.62, -0.935], [-8.097, 0.64, -0.935], [-1.619, 0.008, 0.935], [-1.619, 3.253, 0.935], [-11.336, 0.008, 0.935], [-11.336, 3.253, 0.935], [-8.097, 0.008, 0.935], [-8.097, 3.253, 0.935], [-4.858, 0.008, 0.935], [-4.858, 3.253, 0.935], [-3.239, 2.62, 1.87], [-3.239, 0.64, 1.87], [0.0, 2.62, 1.87], [0.0, 0.64, 1.87], [-9.716, 2.62, 1.87], [-9.716, 0.64, 1.87], [-6.478, 2.62, 1.87], [-6.478, 0.64, 1.87], [0.0, 0.008, 3.74], [0.0, 3.253, 3.74], [-9.716, 0.008, 3.74], [-9.716, 3.253, 3.74], [-6.478, 0.008, 3.74], [-6.478, 3.253, 3.74], [-3.239, 0.008, 3.74], [-3.239, 3.253, 3.74], [-1.623, 2.619, 4.674], [-1.624, 0.638, 4.669], [-11.336, 2.608, 4.653], [-11.336, 0.631, 4.667], [-8.092, 2.619, 4.677], [-8.092, 0.638, 4.671], [-4.859, 2.63, 4.682], [-4.858, 0.652, 4.646], [-4.861, 5.204, 6.468], [-1.63, 5.208, 6.522], [-8.082, 5.21, 6.526], [-11.334, 5.211, 6.536], [-11.334, 3.232, 6.516], [-4.862, 3.234, 6.572], [-8.04, 3.231, 6.559], [-1.668, 3.23, 6.556], [-0.017, 0.613, 7.433], [-9.697, 0.614, 7.435], [-9.705, 2.589, 7.42], [-0.006, 2.588, 7.423], [-3.276, 0.626, 7.441], [-6.44, 0.627, 7.452], [-6.456, 2.608, 7.563], [-3.259, 2.606, 7.542], [-3.361, 5.154, 9.223], [-6.354, 5.155, 9.234], [-9.653, 5.212, 9.308], [-0.058, 5.207, 9.304], [-0.032, 3.23, 9.265], [-9.674, 3.235, 9.258], [-6.389, 3.19, 9.491], [-3.323, 3.189, 9.461], [-11.334, 0.645, 10.126], [-1.736, 0.582, 10.17], [-7.979, 0.594, 10.178], [-11.322, 2.694, 10.261], [-1.615, 2.598, 10.341], [-8.113, 2.608, 10.363], [-4.855, 0.507, 10.535], [-4.84, 2.559, 10.675], [-0.067, 3.022, 12.252], [-9.653, 3.077, 12.285], [-2.819, 0.138, 12.206], [-6.907, 0.147, 12.214], [-11.355, 0.266, 12.404], [-2.742, 2.761, 13.083], [-7.015, 2.778, 13.156], [-11.351, 2.726, 14.31], [-4.865, 1.513, 14.309], [-9.111, 1.311, 14.263], [-0.645, 1.321, 14.296], [-4.864, 4.079, 14.323], [-0.724, 3.921, 14.729], [-9.047, 3.908, 14.845], [-11.332, 0.115, 15.379], [-6.983, 0.234, 15.308], [-2.775, 0.235, 15.342], [-2.743, 2.812, 16.848], [-6.957, 2.806, 16.828], [-11.465, 2.763, 17.117], [-0.553, 0.333, 16.893], [-4.899, 0.166, 16.844], [-9.171, 0.562, 16.924], [-2.715, 0.186, 18.425], [-7.075, 0.173, 18.478], [-11.298, 0.161, 18.52], [-0.536, 4.028, 19.194], [-4.898, 4.086, 19.243], [-9.186, 3.729, 18.778], [-0.547, 1.421, 19.421], [-4.886, 1.486, 19.265], [-9.182, 1.108, 19.836], [-2.72, 2.794, 20.088], [-7.094, 2.751, 20.053], [-11.276, 2.756, 20.158], [-2.73, 0.17, 21.455], [-6.68, 0.156, 21.606], [-11.712, 0.155, 21.657], [-0.512, 2.921, 21.734], [-4.943, 2.862, 21.707], [-9.164, 3.659, 21.579]]}}], "notes_on_the_results": {"notes": ["at electron barriers under 0.37 eV the Fermi level is inside r²SCAN's own conduction band, whose electrons may hold the barrier up", "in all of its cells the two crystals have mixed, so the interface isn't abrupt: the barrier there is that of the mixed layer found, and not of the contact's own crystal and face, and the interface energy includes the heat of that reaction, as far as this thin cell and short search let it go", "the search could add or remove atoms at the chemical potentials given, as if from a reservoir, and the interface energy includes what that gained; had the two crystals been their only source, with pure elements left over, the same cells would give 0.69 J/m², or less if those elements reacted in turn"]}, "run_times": ["structure search with the learned potential PET-MAD, 4 runs (138 to 187 atoms): 486 to 1,110 s each on 16 vCPUs (AMD EPYC).", "r²SCAN relaxation in our DFT code, 4 runs (138 to 187 atoms): 328 to 464 s each on 16 vCPUs (AMD EPYC, Intel Xeon).", "r²SCAN single point in our DFT code (142 atoms): 1,800 s on 16 vCPUs (Intel Xeon).", "r²SCAN single point in our DFT code, 3 runs (138 to 187 atoms): 231 to 266 s each on 16 vCPUs (AMD EPYC)."]}